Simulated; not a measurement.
{"formula": "Ti2C", "space_group": "Fd-3m", "property": "pair of antisites", "of": {"defect": "C and Ti on each other's sites", "ends_as": "another defect, in which an exchanged atom lies far from the site that it was given", "charge": 0}, "method": {"name": "r²SCAN supercell, relaxed in a fixed cell", "program": "dft", "known_error": "It wasn't checked against measurement; in seven tests a larger cell changed it by up to 0.34 eV, and may change it by more where the two atoms aren't neighbours or leave their sites."}, "notes": ["Two nearby atoms of unlike elements, from among C and Ti, were exchanged in a supercell of 72 atoms that repeats every 10.6 Å, and all atoms were relaxed in the fixed cell."], "caution": "Some of these results are doubtful; see the notes after them.", "structure": {"origin_choice": 2, "cell": {"a": 8.621}, "sites": [["Ti", "32e", 0.2437, 0.2437, 0.2437], ["C", "16c", 0, 0, 0]], "relaxed_in": "r²SCAN", "starting_structure": "a calculated one from the Materials Project"}, "values": {"energy_to_exchange_two_nearby_atoms_eV": 11.06}, "ground_state": {"method": "r²SCAN", "program": "dft", "energy_above_hull_meV_per_atom": 5, "magnetic_order": "none"}, "notes_on_the_results": {"notes": ["The cheapest pair that stays exchanged is C–Ti (3.64 Å), whose exchange takes 11.06 eV.", "The exchanged C ends 1.3 Å from the site that it was given, so the energy is that of what the swap turns into, and not of a plain pair of antisites. The distances that shorten by 0.4 Å or more, to under 3.6 Å, are 2 Ti–Ti from 3.20 to 2.79 Å, 1 Ti–Ti from 3.64 to 2.81 Å, 1 C–Ti from 2.89 to 2.09 Å, 2 C–Ti from 3.05 to 2.15 Å, 2 C–C from 2.10 to 1.47 Å, 3 C–Ti from 3.05 to 2.36 Å and 2 more, which may include new bonds. Besides, 1 C and 1 Ti move by 0.8 to 1.3 Å.", "It has a moment of 1.25 μB.", "A learned potential (PET-OMat) gave DFT its first guesses. It also pushed the atoms around this pair to look for other minima, and the lowest that it reached in that way led DFT to the form that counts. Also relaxed: C–Ti (3.77 Å) from a pushed guess, 0.12 eV higher; C–Ti (3.64 Å) from its first guess, 0.23 eV higher; C–Ti (3.77 Å) from its first guess, 0.71 eV higher. C–Ti (2.10 Å) doesn't count, since on relaxing one of the two atoms goes back to its own site."]}, "run_times": {"this_property": ["The learned potential PET-OMat, relaxations of a supercell with an antisite pair, 2 runs (72 atoms): 24 s (1 defect position) and 45 s (2 defect positions) on 16 vCPUs (AMD EPYC).", "r²SCAN relaxation in a fixed cell, 8 runs (72 atoms, 3×3×3 k-mesh): from 6.4 min (4 steps) to 56 min (spin-polarised, 5 steps) on 16 vCPUs, summing to 2.7 h.", "r²SCAN single point, 10 runs (72 atoms): from 6.8 min (3×3×3 k-mesh, spin-polarised) to 28 min (180 k-points) on 16 vCPUs, summing to 2.1 h.", "r²SCAN single point, 2 runs (12 atoms): 17 s (162 k-points) and 87 s (1,080 k-points) on 4 vCPUs (AMD EPYC).", "r²SCAN single point (72 atoms, 180 k-points, spin-polarised): 48 min on 32 vCPUs (AMD EPYC).", "Together these used 103 vCPU-hours.", "Its runs, timed or not, include those on the perfect crystal."]}}